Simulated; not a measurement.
{"formula": "Y3SnCN", "space_group": "P-3m1", "property": "magnetocrystalline anisotropy and orbital moments", "method": {"name": "r²SCAN with spin–orbit coupling, in the projected form, by second variation, summed by tetrahedra", "program": "dft", "known_error": "On 20 ferromagnetic metals in our tests, given their measured structures and orders, it had the measured easy direction for 16 and the anisotropy constant within a factor of two for 10, but another order can reverse its sign. r²SCAN has no unique form for spins that can tilt. On 60 random magnets with small cells, in the DFT code but with smearing, older PAW data and coarser k-meshes, the spin–orbit part in its multicollinear form, which we trust less, differed from the projected form's by a median of 21%, and had the other sign for 6. In the projected form, second variation came within 10% of self-consistent runs for 56 of the 58 of those that had both."}, "notes": ["These values belong to the calculated collinear order, which may well not be the real one, and another order would have others.", "The anisotropy is for 0 K, and includes the dipolar energy. We haven't tested the orbital moments against measurements."], "caution": "The crystal's structure or ground state is in some doubt; see the notes after the results.", "structure": {"cell": {"a": 3.557, "c": 21.522}, "sites": [["Y", "1a", 0, 0, 0], ["Y", "1b", 0, 0, 0.5], ["Y", "2d", "1/3", "2/3", 0.1253], ["Y", "2d", "1/3", "2/3", 0.3691], ["Sn", "2c", 0, 0, 0.2435], ["C", "2d", "1/3", "2/3", 0.5733], ["N", "2d", "1/3", "2/3", 0.933]], "relaxed_in": "r²SCAN", "starting_structure": "a calculated one from the Open Quantum Materials Database"}, "values": {"anisotropy_constant_MJ_per_m3": 0.016, "anisotropy_energy_meV_per_magnetic_atom": 0.012, "easy_axis": "c", "direction_is_clear_of_the_k_point_error": true, "orbital_moments_μB": {"spins along c": {"C": -0.004}, "spins along a": {"C": -0.001}}}, "ground_state": {"method": "r²SCAN", "program": "dft", "energy_above_hull_meV_per_atom": 118, "magnetic_order": "ferromagnetic", "kind_of_order_is_decided_in_this_method": false}, "notes_on_the_results": {"notes": ["Spin–orbit coupling is added to the collinear state by second variation. In r²SCAN the spin moments within atomic spheres are C 0.18 μB.", "The easy axis is c. Spins at right angles to it, along a, cost 0.0121 meV per magnetic atom more, so K = 0.0164 MJ/m³, to within about 0.0010 from the k-points and how they are summed.", "In meV per magnetic atom, the energy along a less that along c is made of +0.0125 from spin–orbit coupling in second variation with smearing, +0.0000 from removing the smearing and −0.0004 from the dipolar fields between the atoms (without a sample's shape). Half the change in each element's spin–orbit energy is Y +0.0135, Sn −0.0003, C −0.0007, N +0.0000. That splits what two elements cause together equally between them, and would add up to the first part if second order were exact.", "Orbital moments are means over a site's atoms, projected on orthogonalised (Löwdin) atomic orbitals, in second variation, and positive where parallel to the atom's spin.", "The dipolar part is summed over the spin density of the run without spin–orbit coupling. It leaves out each atom's field on itself, taking an atom to be all the points that lie nearest to it. With touching spheres as the atoms, it would be −0.0005 meV per magnetic atom, in place of −0.0004.", "In its projected form, r²SCAN sees the spin density only along the direction that is being tested, so a tilt of the spins away from that direction has no exchange field.", "The finest k-mesh has 1,800 points. The directions' energies are summed on it by tetrahedra, which have no smearing but converge more slowly with the k-mesh. The density, the spin and orbital moments and the elements' shares have a Gaussian smearing of 0.1 eV. The PAW data and the cutoff, of 561 eV, are the defaults of the DFT code.", "The remaining notes are on the crystal's structure and ground state.", "The magnetic order is undecided, since the lowest states are too close to rank with confidence. DFT often gives a metal weak moments that the real one lacks, so this one's may not be real."]}, "run_times": {"this_property": ["r²SCAN single point (12 atoms, 225 k-points, spin-polarised): 45 s on 4 vCPUs (Intel Xeon).", "NumPy and SciPy, dipolar sum over the spin density: 13 s on 4 vCPUs (Intel Xeon).", "r²SCAN single point with force-theorem magnetic anisotropy, continued from the converged state (12 atoms, 225 k-points, 1,800-point k-mesh for the non-self-consistent bands, spin-polarised): 7.0 min on 4 vCPUs (Intel Xeon).", "Together these used 32 vCPU-minutes."]}}